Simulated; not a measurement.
{"formula": "Sr3InGa3", "space_group": "C2/m", "property": "relaxed structure and formation energy", "method": {"name": "r²SCAN", "program": "dft", "known_error": "On alloys and other crystals with few anions or none in our tests, it missed measured formation enthalpies by 0.05 eV per atom and volumes by 1.5% on average. Its competing phases and elements may have used any of our builds. Put on one zero, their energies agreed within 0.13 meV per atom in nine of ten, but about one magnetic run in fifty ended in another state."}, "notes": ["A learned potential took the relaxation's first steps, and DFT finished it. No distortion of lower symmetry was looked for, except any that an order of spins or orbitals brings, so the crystal may be unstable against one.", "The hull is built from a list of measured and predicted phases of these elements, in the same method. Most of those were relaxed by a learned potential and then loosely by DFT, which in a few left the potential's cell as it was.", "The states at the Fermi level are averaged over about 0.1 eV.", "A label such as Sr1 counts that element's sites, in the structure's order.", "The formation energy is relative to fcc Sr (ferromagnetic in r²SCAN, unlike the real metal; the moments lower that metal by about 8 meV per Sr atom), tetragonal In and α-Ga.", "Our list of phases has no other structure of this formula, so none was compared."], "values": {"formation_energy_eV_per_atom": -0.516, "energy_above_hull_meV_per_atom": 46, "cohesive_energy_eV_per_atom": 2.84, "band_gap_eV": 0.0, "states_at_fermi_level_per_eV_per_atom": 0.55, "unenhanced_sommerfeld_coefficient_mJ_per_K2_per_mol_of_atoms": 1.29, "density_g_per_cm3": 4.78, "volume_Å3_per_atom": 29.15, "magnetic_order": "none", "dimensions_of_bonding": 3, "is_polar": false, "nearest_neighbours_Å": {"Ga–Ga": 2.58, "In–Ga": 2.86, "Sr–Ga": 3.31}, "neighbours": {"Sr1": "7 Ga at 3.31 to 3.71 Å, 4 In (2 at 3.37, 1 at 3.46 and 1 at 3.55 Å) and 4 Sr (1 at 4.01, 1 at 4.09 and 2 at 4.13 Å)", "Sr2": "7 Ga (4 at 3.36, 2 at 3.41 and 1 at 3.45 Å) and 6 Sr at 3.92 to 4.13 Å", "Sr3": "6 Ga at 3.36 to 3.51 Å, 2 In at 3.59 Å and 6 Sr (1 at 3.92, 1 at 4.01 and 4 at 4.13 Å)", "In": "4 Ga (3 at 2.86 and 1 at 2.96 Å) and 6 Sr at 3.37 to 3.59 Å", "Ga1": "1 Ga at 2.70 Å, 3 In (2 at 2.86 and 1 at 2.96 Å) and 6 Sr at 3.31 to 3.71 Å", "Ga2": "2 Ga at 2.58 and 2.60 Å (115° apart) and 7 Sr at 3.36 to 3.45 Å", "Ga3": "1 Ga at 2.60 Å, 1 In at 2.86 Å (Ga–Ga–In 118°) and 7 Sr (4 at 3.36 and 3 at 3.46 Å)"}, "lowest_mixture_of_other_formulas": [{"formula": "SrGa2", "space_group": "P6/mmm", "share_of_atoms": 0.476, "formation_energy_eV_per_atom": -0.602, "structure_is_from": "the Materials Project"}, {"formula": "SrIn", "space_group": "Fdd2", "share_of_atoms": 0.286, "formation_energy_eV_per_atom": -0.564, "structure_is_from": "the Materials Project"}, {"formula": "Sr8Ga7", "space_group": "P2_13", "share_of_atoms": 0.238, "formation_energy_eV_per_atom": -0.481, "structure_is_from": "the Materials Project"}], "energy_above_that_mixture_meV_per_atom": 46}, "structure": {"cell": {"a": 11.593, "b": 4.817, "c": 15.643, "beta": 110.87}, "sites": [["Sr", "4i", 0.033, 0, 0.3799], ["Sr", "4i", 0.1072, 0, 0.924], ["Sr", "4i", 0.245, 0, 0.2254], ["In", "4i", 0.2573, 0, 0.6047], ["Ga", "4i", 0.3754, 0, 0.4652], ["Ga", "4i", 0.4053, 0, 0.9249], ["Ga", "4i", 0.4575, 0, 0.7764]], "relaxed_in": "r²SCAN", "before_relaxation": {"source": "a calculated one from the Alexandria database", "space_group": "C2/m", "cell": {"a": 11.776, "b": 4.826, "c": 15.667, "beta": 110.73}, "sites": [["Sr", "4i", 0.0297, 0, 0.3785], ["Sr", "4i", 0.1081, 0, 0.9243], ["Sr", "4i", 0.2429, 0, 0.2239], ["In", "4i", 0.2583, 0, 0.6036], ["Ga", "4i", 0.3758, 0, 0.4634], ["Ga", "4i", 0.4035, 0, 0.9254], ["Ga", "4i", 0.4608, 0, 0.7758]]}}, "notes_on_the_results": {"notes": ["No moments survive from a start with parallel spins."]}, "run_times": {"relaxation_and_ground_state": ["The learned potential PET-MAD, first guess at the structure, which DFT may not use (14 atoms): 11 s on 4 vCPUs (AMD EPYC).", "r²SCAN single point (14 atoms, 25 k-points, spin-polarised): 25 s on 4 vCPUs (AMD EPYC).", "r²SCAN single point, 3 runs (14 atoms): from 9 s (108 k-points, light settings) to 18 s (108 k-points, spin-polarised, light settings) on 16 vCPUs (AMD EPYC), summing to 42 s.", "r²SCAN relaxation (14 atoms, 120 k-points, 5 steps): 20 s on 16 vCPUs (AMD EPYC).", "r²SCAN single point with band energies (14 atoms, 144 k-points, bands at 168 k-points): 29 s on 16 vCPUs (AMD EPYC).", "Together these used 27 vCPU-minutes."]}}